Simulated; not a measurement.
{"formula": "V2O3F", "space_group": "Cmcm", "property": "electric field gradients and quadrupole couplings", "method": {"name": "r²SCAN+U (U = 1 eV on V)", "program": "dft", "known_error": "In our tests on 74 crystals, none a known magnet or with a U, 83 quadrupole couplings lay typically 10% from the measured ones, but small ones can be far off, and in four salts with nearly degenerate d orbitals Fe's Mössbauer splittings were mostly 1.6 to 3 times too large."}, "notes": ["The gradients are for atoms at rest. Vzz is the tensor's principal value of largest size. A coupling is the size of eQVzz/h, for the isotope's tabulated quadrupole moment Q (Stone, IAEA, INDC(NDS)-0833, 2021). A site's number counts its element's sites in the structure's order.", "The gradients are those of the magnetic state, whose order, uneven filling of the orbitals or slight distortion can give a site a gradient or an asymmetry that the structure's symmetry forbids. Where it makes a site's atoms differ, the largest is given. An NQR line leaves out the hyperfine field of that order, which would split it.", "The remaining notes are on the crystal's structure and ground state.", "In our tests on oxides, the gap in r²SCAN with a U missed measured ones by 0.5 eV on average, and was about as often too wide as too narrow.", "r²SCAN+U can choose the wrong magnetic order, or give one to a crystal that really has none."], "caution": "Some of these results are doubtful; see the notes after them.", "values": {"sites": {"V1": {"Vzz_1e21_V_per_m2": 8.83, "asymmetry": 0.46, "Vzz_axis": "at 90° to its shortest bond (to O)", "isotope": "51V", "quadrupole_coupling_size_MHz": 11.1, "highest_NQR_line_MHz": 2.33}, "V2": {"Vzz_1e21_V_per_m2": 7.62, "asymmetry": 0.26, "Vzz_axis": "along b", "isotope": "51V", "quadrupole_coupling_size_MHz": 9.58, "highest_NQR_line_MHz": 2.04}, "V3": {"Vzz_1e21_V_per_m2": 12.7, "asymmetry": 0.12, "Vzz_axis": "along b (towards a neighbouring O)", "isotope": "51V", "quadrupole_coupling_size_MHz": 15.9, "highest_NQR_line_MHz": 3.41}, "O1": {"Vzz_1e21_V_per_m2": -1.63, "asymmetry": 0.32, "isotope": "17O", "quadrupole_coupling_size_MHz": 1.01, "highest_NQR_line_MHz": 0.297}, "O2": {"Vzz_1e21_V_per_m2": 2.58, "asymmetry": 0.95, "isotope": "17O", "quadrupole_coupling_size_MHz": 1.59, "highest_NQR_line_MHz": 0.425}, "O3": {"Vzz_1e21_V_per_m2": -1.58, "asymmetry": 0.43, "isotope": "17O", "quadrupole_coupling_size_MHz": 0.98, "highest_NQR_line_MHz": 0.284}, "F": {"Vzz_1e21_V_per_m2": -7.54, "asymmetry": 0.38}}}, "structure": {"cell": {"a": 6.283, "b": 6.788, "c": 11.882}, "sites": [["V", "4a", 0, 0, 0], ["V", "4c", 0, 0.0049, 0.25], ["V", "8f", 0, 0.4526, 0.1249], ["O", "8e", 0.3062, 0, 0], ["O", "8f", 0, 0.196, 0.1257], ["O", "8g", 0.1939, 0.4972, 0.25], ["F", "8f", 0, 0.1978, 0.624]], "relaxed_in": "r²SCAN+U (U = 1 eV on V)", "starting_structure": "a calculated one from the Materials Project"}, "ground_state": {"method": "r²SCAN+U", "program": "dft", "energy_above_hull_meV_per_atom": 3, "magnetic_order": "ferromagnetic"}, "notes_on_the_results": {"notes": ["By Löwdin's projections, V1's d orbitals hold 3.20 electrons, and dxy + dx²−y² − (dxz + dyz)/2 − dz² is +0.30, with z along the axis of Vzz; V2's d orbitals hold 3.21 electrons, and dxy + dx²−y² − (dxz + dyz)/2 − dz² is +0.26, with z along the axis of Vzz; V3's d orbitals hold 3.17 electrons, and dxy + dx²−y² − (dxz + dyz)/2 − dz² is +0.54, with z along the axis of Vzz. These counts move charge from anions to cations, so they compare only between sites with like neighbours, and to about 0.03 electron. A positive imbalance makes Vzz more positive, but uneven p orbitals, which aren't counted, often outweigh it.", "Where the asymmetry is near 1, Vzz's sign and axis say little.", "The remaining notes are on the crystal's structure and ground state.", "The electrons with a U may settle in several states, and this is the lowest that a search found in this cell."]}, "run_times": {"this_property": ["r²SCAN+U single point with electric field gradients (24 atoms, 144 k-points, spin-polarised): 39 s on 16 vCPUs (AMD EPYC).", "r²SCAN+U single point (24 atoms, 144 k-points, spin-polarised): 46 s on 16 vCPUs (AMD EPYC).", "Together these used 23 vCPU-minutes."]}}